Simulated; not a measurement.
{"formula": "CeRu3B2", "space_group": "P6/mmm", "property": "Mössbauer parameters", "of": {"nucleus": "99Ru"}, "method": {"name": "r²SCAN", "program": "dft", "known_error": "In our tests its isomer shifts missed 11 measured ones by 0.06 mm/s on average, of a range of 1.9."}, "notes": ["The parameters are for atoms at rest. Velocities are for the γ ray of 89.4 keV. The coupling is eQVzz, for the excited level's tabulated quadrupole moment Q of +231 mb (Stone, IAEA, INDC(NDS)-0833, 2021).", "The isomer shift is against Ru metal, from the density at the nucleus by a straight line that is fitted to the measured shifts of 11 sites. Four of those are complex ions, which we calculated in salts of our own choice. We haven't compared this nucleus's calculated couplings with measured ones.", "Spin–orbit coupling is left out, which can move the gradients at and beside Ce. In our tests it moved some heavy elements' by next to nothing, and Bi's in Bi₂Se₃ by over half.", "Where the asymmetry is near 1, the signs and Vzz's axis say little.", "The remaining notes are on the crystal's structure and ground state.", "r²SCAN leaves the 4f electron of trivalent Ce at the Fermi level, which can make an insulator a metal. A partly filled 4f shell has several states in r²SCAN, and a calculation can end in one that is up to 0.1 eV per atom above the lowest."], "values": {"sites": {"Ru": {"isomer_shift_mm_per_s": -0.16, "quadrupole_coupling_mm_per_s": 0.57, "Vzz_1e21_V_per_m2": 7.34, "asymmetry": 0.99}}}, "structure": {"cell": {"a": 5.511, "c": 2.998}, "sites": [["Ce", "1a", 0, 0, 0], ["Ru", "3g", 0.5, 0, 0.5], ["B", "2c", "1/3", "2/3", 0]], "relaxed_in": "r²SCAN", "starting_structure": "a measured one from the Crystallography Open Database"}, "ground_state": {"method": "r²SCAN", "program": "dft", "energy_above_hull_meV_per_atom": 0, "magnetic_order": "none"}, "notes_on_the_results": {"notes": ["At Ru the asymmetry is so near 1 that the quadrupole coupling and Vzz have no sign.", "By Löwdin's projections, Ru's d orbitals hold 7.21 electrons, and dxy + dx²−y² − (dxz + dyz)/2 − dz² is +0.21, with z along the axis of Vzz. These counts move charge from anions to cations, so they compare only between sites with like neighbours, and to about 0.03 electron. A positive imbalance makes Vzz more positive, but uneven p orbitals, which aren't counted, often outweigh it."]}, "run_times": {"this_property": ["r²SCAN single point with electric field gradients, 2 runs (6 atoms): 41 s (3,024 k-points) and 82 s (6,075 k-points) on 4 vCPUs (AMD EPYC).", "r²SCAN single point (6 atoms, 1,377 k-points): 18 s on 4 vCPUs (AMD EPYC).", "Together these used 9.4 vCPU-minutes."]}}